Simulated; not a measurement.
{"formula": "ZrTa2P", "space_group": "Cmcm", "property": "Bader charges", "method": {"name": "r²SCAN, with Bader's analysis of the density", "program": "our DFT code", "known_error": "In our tests on over 100 crystals, our DFT code's and VASP's mean charges of an element differed by 0.01 e in the median, and by about 0.3 e at most, in perchlorates, where our DFT code's match a calculation with all the electrons."}, "notes": ["A Bader charge is not an oxidation state: in a salt it's usually smaller, and in an alloy it also counts how the atoms share the space.", "Our own script averages the atoms' charges, and gives any maximum of the density on a bond between two like atoms of a non-metal or metalloid to those atoms.", "Electrons between the atoms, as in an electride, count as an atom's unless the density has a maximum there.", "The values leave out spin–orbit coupling."], "values": {"mean_charges_e": {"Zr": 1.31, "Ta": 0.26, "P": -1.83}, "mean_basin_volumes_Å3": {"Zr": 14.8, "Ta": 18.4, "P": 18.3}}, "structure": {"cell": {"a": 3.531, "b": 9.943, "c": 7.958}, "sites": [["Zr", "4c", 0, 0.0425, 0.25], ["Ta", "8f", 0, 0.3516, 0.0536], ["P", "4c", 0, 0.7556, 0.25]], "relaxed_in": "r²SCAN", "starting_structure": "a calculated one from the Alexandria database"}, "ground_state": {"method": "r²SCAN", "program": "our DFT code", "energy_above_hull_meV_per_atom": 33, "magnetic_order": "none"}, "run_times": {"this_property": ["Our DFT code, r²SCAN single point with Bader charges (8 atoms, 600 k-points): 44 s on 4 vCPUs (AMD EPYC)."]}}